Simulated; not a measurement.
{"formula": "NH4W(N2H5)S4", "space_group": "Pnma", "property": "electric field gradients and quadrupole couplings", "method": {"name": "r²SCAN+rVV10", "program": "dft", "known_error": "In our tests on 74 crystals, 83 quadrupole couplings of various elements lay typically 10% from the measured ones, and within 25% four times in five, though small ones can be far off."}, "notes": ["The gradients are for atoms at rest. Vzz is the tensor's principal value of largest size. A coupling is the size of eQVzz/h, for the isotope's tabulated quadrupole moment Q (Stone, IAEA, INDC(NDS)-0833, 2021). A site's number counts its element's sites in the structure's order.", "Spin–orbit coupling is left out, which can move the gradients at and beside W. In our tests it moved some heavy elements' by next to nothing, and Bi's in Bi₂Se₃ by over half.", "We haven't compared a gradient at W with measurement, so the known error doesn't cover it.", "Our tests had no ²H, and no ¹⁴N in a molecule. Where water or a CH₃, NH₃ or NH₄ group turns, a measured coupling is an average, and can be far smaller.", "The remaining notes are on the crystal's structure and ground state.", "In a crystal of molecules, the gap in r²SCAN+rVV10 was typically 35 to 45% narrower than by G₀W₀ in our tests."], "caution": "Some of these results are doubtful; see the notes after them.", "values": {"sites": {"W": {"Vzz_1e21_V_per_m2": -3.23, "asymmetry": 0.04}, "N1": {"Vzz_1e21_V_per_m2": -1.0, "asymmetry": 0.16, "Vzz_axis": "towards a neighbouring H", "isotope": "14N", "quadrupole_coupling_size_MHz": 0.493, "highest_NQR_line_MHz": 0.39}, "N2": {"Vzz_1e21_V_per_m2": -11.1, "asymmetry": 0.98, "isotope": "14N", "quadrupole_coupling_size_MHz": 5.49, "highest_NQR_line_MHz": 5.47}, "N3": {"Vzz_1e21_V_per_m2": 5.63, "asymmetry": 0.01, "Vzz_axis": "along a (towards a neighbouring N)", "isotope": "14N", "quadrupole_coupling_size_MHz": 2.78, "highest_NQR_line_MHz": 2.09}, "H1": {"Vzz_1e21_V_per_m2": 2.99, "asymmetry": 0.03, "isotope": "2H", "quadrupole_coupling_size_MHz": 0.206, "highest_NQR_line_MHz": 0.156}, "H2": {"Vzz_1e21_V_per_m2": 2.36, "asymmetry": 0.01, "isotope": "2H", "quadrupole_coupling_size_MHz": 0.163, "highest_NQR_line_MHz": 0.123}, "H3": {"Vzz_1e21_V_per_m2": 2.54, "asymmetry": 0.05, "isotope": "2H", "quadrupole_coupling_size_MHz": 0.176, "highest_NQR_line_MHz": 0.134}, "H4": {"Vzz_1e21_V_per_m2": 3.18, "asymmetry": 0.01, "isotope": "2H", "quadrupole_coupling_size_MHz": 0.22, "highest_NQR_line_MHz": 0.165}, "H5": {"Vzz_1e21_V_per_m2": 2.8, "asymmetry": 0.07, "isotope": "2H", "quadrupole_coupling_size_MHz": 0.193, "highest_NQR_line_MHz": 0.148}, "H6": {"Vzz_1e21_V_per_m2": 3.27, "asymmetry": 0.16, "isotope": "2H", "quadrupole_coupling_size_MHz": 0.226, "highest_NQR_line_MHz": 0.178}, "S1": {"Vzz_1e21_V_per_m2": 0.88, "asymmetry": 0.14, "isotope": "33S", "quadrupole_coupling_size_MHz": 1.48, "highest_NQR_line_MHz": 0.744}, "S2": {"Vzz_1e21_V_per_m2": 1.22, "asymmetry": 0.13, "isotope": "33S", "quadrupole_coupling_size_MHz": 2.05, "highest_NQR_line_MHz": 1.03}, "S3": {"Vzz_1e21_V_per_m2": 0.46, "asymmetry": 0.54, "isotope": "33S", "quadrupole_coupling_size_MHz": 0.774, "highest_NQR_line_MHz": 0.405}}}, "structure": {"cell": {"a": 10.415, "b": 6.991, "c": 11.639}, "sites": [["W", "4c", 0.2208, 0.25, 0.0787], ["N", "4c", 0.0635, 0.25, 0.6283], ["N", "4c", 0.2118, 0.25, 0.4103], ["N", "4c", 0.3497, 0.25, 0.4126], ["H", "4c", -0.0331, 0.25, 0.6095], ["H", "4c", 0.1178, 0.25, 0.5528], ["H", "4c", 0.3905, 0.25, 0.3309], ["H", "8d", 0.0849, 0.13, 0.6749], ["H", "8d", 0.1203, 0.6318, 0.9587], ["H", "8d", 0.1856, 0.1329, 0.3632], ["S", "4c", 0.2232, 0.25, 0.8899], ["S", "4c", 0.4206, 0.25, 0.1423], ["S", "8d", 0.1207, 0.5021, 0.1439]], "relaxed_in": "r²SCAN+rVV10", "starting_structure": "a measured one from the Crystallography Open Database"}, "ground_state": {"method": "r²SCAN+rVV10", "program": "dft", "energy_above_hull_meV_per_atom": 69, "magnetic_order": "none"}, "notes_on_the_results": {"notes": ["By Löwdin's projections, N1's p orbital along the axis of Vzz holds 1.42 electrons, and the two across it 1.39 each on average; N2's p orbital along the axis of Vzz holds 1.73 electrons, and the two across it 1.17 each on average; N3's p orbital along the axis of Vzz holds 1.13 electrons, and the two across it 1.41 each on average. These counts move charge from anions to cations, so they compare only between sites with like neighbours, and to about 0.03 electron. In our tests such counts followed large changes of a gradient, but not always those of about 10%.", "Where the asymmetry is near 1, Vzz's sign and axis say little."]}, "run_times": {"this_property": ["r²SCAN+rVV10 single point with electric field gradients (68 atoms, 54 k-points): 34 s on 16 vCPUs (Intel Xeon).", "r²SCAN+rVV10 single point (68 atoms, 54 k-points): 45 s on 16 vCPUs (Intel Xeon).", "Together these used 21 vCPU-minutes."]}}